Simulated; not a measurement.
{"formula": "Au4Ga3", "space_group": "I4/mmm", "property": "Mössbauer parameters", "of": {"nucleus": "197Au"}, "method": {"name": "r²SCAN", "program": "dft", "known_error": "Those of linear gold(I) were 11 to 38% too small, and those of square-planar gold(III) up to 1.9 mm/s off, most of all where the measured one is near zero."}, "notes": ["Spin–orbit coupling is left out, which can move the gradients at and beside Au. In our tests it moved some heavy elements' by next to nothing, and Bi's in Bi₂Se₃ by over half."], "structure": {"cell": {"a": 3.611, "c": 18.641}, "sites": [["Au", "4e", 0, 0, 0.1541], ["Au", "4e", 0, 0, 0.4279], ["Ga", "2a", 0, 0, 0], ["Ga", "4e", 0, 0, 0.292]], "relaxed_in": "r²SCAN", "starting_structure": "a calculated one from the Alexandria database"}, "values": {"sites": {"Au1": {"isomer_shift_mm_per_s": null, "quadrupole_splitting_mm_per_s": -1.38, "Vzz_1e21_V_per_m2": -13.0, "asymmetry": 0, "Vzz_axis": "along c (towards a neighbouring Ga)"}, "Au2": {"isomer_shift_mm_per_s": null, "quadrupole_splitting_mm_per_s": -2.43, "Vzz_1e21_V_per_m2": -22.9, "asymmetry": 0, "Vzz_axis": "along c (along its bonds to Au and Ga)"}}}, "ground_state": {"method": "r²SCAN", "program": "dft", "energy_above_hull_meV_per_atom": 59, "magnetic_order": "none"}, "notes_on_the_results": {"notes": ["The parameters are for atoms at rest. Velocities are for the γ ray of 77.3 keV. The splitting has the sign of eQVzz, for the ground level's tabulated quadrupole moment Q of +547 mb (Stone, IAEA, INDC(NDS)-0833, 2021). A site's number counts its element's sites in the structure's order.", "At Au1 the isomer shift comes out as +2.09 mm/s.", "At Au2 the isomer shift comes out as +1.84 mm/s.", "By Löwdin's projections in the DFT code, Au1's d orbitals hold 9.60 electrons, and dxy + dx²−y² − (dxz + dyz)/2 − dz² is +0.03, with z along the axis of Vzz; Au2's d orbitals hold 9.65 electrons, and dxy + dx²−y² − (dxz + dyz)/2 − dz² is +0.07, with z along the axis of Vzz. These counts move charge from anions to cations, so they compare only between sites with like neighbours, and to about 0.03 electron. A positive imbalance makes Vzz more positive, but uneven p orbitals, which aren't counted, often outweigh it.", "The isomer shift is against a source in Pt, from the density at the nucleus by a straight line that is fitted to the measured shifts of 12 sites. It misses those by nearly a fifth of their range, so the shift isn't given as a value."]}, "run_times": {"this_property": ["r²SCAN single point with electric field gradients (7 atoms, 3,456 k-points): 74 s on 4 vCPUs (Intel Xeon).", "r²SCAN single point with electric field gradients on a coarser k-mesh as a check (7 atoms, 1,600 k-points): 23 s on 4 vCPUs (Intel Xeon).", "r²SCAN single point (7 atoms, 800 k-points): 20 s on 4 vCPUs (AMD EPYC).", "Together these used 7.8 vCPU-minutes."]}}